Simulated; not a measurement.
{"formula": "AlH3", "space_group": "Fd-3m", "property": "lattice thermal conductivity", "of": {"temperature_K": 600}, "method": {"name": "the phonons' Boltzmann equation with three-phonon, four-phonon and isotope scattering, and wave-like tunnelling between branches, on forces from r²SCAN", "program": "The DFT code, phono3py 4.13 and FourPhonon 1.3, with our own scripts for the force constants", "known_error": "In our test of r²SCAN near 300 K on 44 crystals that are bonded in three dimensions, it lay typically 13% above single crystals' measured values and 50% above polycrystals', and one in ten was off by a factor of 2. None of those was a metal or a magnet, or held hydrogen."}, "notes": ["The conductivity is a mean over directions, for the perfect lattice as it is at 0 K, whether or not that survives to this temperature.", "The force constants were fitted to the forces in 40 randomly displaced supercells, with Born charges found by perturbation theory with r²SCAN.", "The strongest bonds set the cubic forces' share, which says little of a loosely held atom.", "The carriers' medians are weighted by the heat that each mode carries, and that of the free path needn't be the product of the other two. These medians follow whichever modes still carry the heat, so more scattering can raise them.", "Branches are counted from the lowest at each wavevector.", "The phonons' mesh has 343 wavevectors, and a listed mode's share of the heat is that of all its equivalent wavevectors together. The modes nearest Γ also stand for the longer waves that the mesh misses, so their shares, and those of the lowest frequencies, depend on the mesh.", "Tunnelling between branches is in the conductivity, and is left out of the shares of the heat and of the medians.", "Hydrogen's zero-point motion is large, and its effect on the force constants is left out. In our test, r²SCAN gave LiH 1.5 times its measured conductivity, and NaH 3 times a pressed pellet's.", "Wavevectors q are in the reciprocal axes of the conventional cell.", "The remaining notes are on the crystal's structure and ground state.", "A real form can lie above another if it is made at high pressure or temperature. DFT can also misrank two forms, as r²SCAN puts rutile above anatase, and hcp Co above bcc.", "The gap in r²SCAN is typically 20 to 30% too narrow, by our tests."], "structure": {"origin_choice": 2, "cell": {"a": 9.003}, "sites": [["Al", "16c", 0, 0, 0], ["H", "48f", 0.3191, 0.125, 0.125]], "relaxed_in": "r²SCAN", "starting_structure": "a calculated one from the Materials Project"}, "values": {"conductivity_W_per_m_K": 12, "isotopically_pure_conductivity_W_per_m_K": 12, "conductivity_in_100_nm_grains_W_per_m_K": 8.5, "frequency_below_which_heat_is_carried_in_100_nm_grains_cm-1": {"50%": 123, "90%": 240}, "percent_of_heat_by_the_lowest_three_branches_in_100_nm_grains": 77, "lattice_thermal_diffusivity_mm2_per_s": 4.9, "isochoric_heat_capacity_MJ_per_m3_K": 2.42, "heat_carriers": {"median_free_path_nm": 37, "median_speed_km_per_s": 4.8, "median_lifetime_ps": 7.3, "percent_of_heat_capacity_that_carries_half_the_heat": 1.9}, "frequency_below_which_heat_is_carried_cm-1": {"50%": 120, "90%": 221}, "percent_of_heat_by_frequency_cm-1": {"0 to 50": 7, "50 to 100": 31, "100 to 150": 30, "150 to 200": 20, "200 to 250": 6, "250 to 300": 2, "over 300": 5}, "percent_of_heat_by_branch": {"1": 18, "2": 28, "3": 37, "4": 3, "5": 4, "6": 3, "7 to 48": 7}, "modes_that_carry_the_most_heat": [{"branch": 3, "at": "q = (1/7, 1/7, 1/7)", "equivalent_wavevectors": 8, "frequency_cm-1": 82, "speed_km_per_s": 8.6, "lifetime_ps": 16, "percent_of_heat": 10.0}, {"branch": 3, "at": "q = (2/7, 0, 0)", "equivalent_wavevectors": 6, "frequency_cm-1": 87, "speed_km_per_s": 8.0, "lifetime_ps": 13, "percent_of_heat": 4.8}, {"branch": 2, "at": "q = (3/7, 1/7, 1/7)", "equivalent_wavevectors": 24, "frequency_cm-1": 95, "speed_km_per_s": 5.2, "lifetime_ps": 7.2, "percent_of_heat": 3.5}, {"branch": 3, "at": "q = (3/7, 1/7, 1/7)", "equivalent_wavevectors": 24, "frequency_cm-1": 135, "speed_km_per_s": 4.8, "lifetime_ps": 8.5, "percent_of_heat": 3.4}, {"branch": 2, "at": "q = (1/7, 1/7, 1/7)", "equivalent_wavevectors": 8, "frequency_cm-1": 48, "speed_km_per_s": 4.7, "lifetime_ps": 18, "percent_of_heat": 3.4}, {"branch": 1, "at": "q = (1/7, 1/7, 1/7)", "equivalent_wavevectors": 8, "frequency_cm-1": 48, "speed_km_per_s": 4.7, "lifetime_ps": 18, "percent_of_heat": 3.4}, {"branch": 3, "at": "q = (2/7, 2/7, 0)", "equivalent_wavevectors": 12, "frequency_cm-1": 118, "speed_km_per_s": 5.6, "lifetime_ps": 11, "percent_of_heat": 3.3}, {"branch": 2, "at": "q = (4/7, 2/7, 2/7)", "equivalent_wavevectors": 24, "frequency_cm-1": 120, "speed_km_per_s": 5.2, "lifetime_ps": 7.5, "percent_of_heat": 3.2}], "heat_capacity_weighted_anharmonic_linewidth_percent_of_frequency": 3.5, "cubic_forces_at_classical_thermal_displacements_percent_of_harmonic": 26, "four_phonon_percent_of_heat_carrying_phonons_scattering": 11, "tunnelling_percent_of_conductivity": 5}, "ground_state": {"method": "r²SCAN", "program": "dft", "energy_above_hull_meV_per_atom": 10, "magnetic_order": "none"}, "notes_on_the_results": {"notes": ["The conductivity would be 13% higher without four-phonon scattering, and unchanged in the relaxation-time approximation.", "Our own correction for the longest sound waves, which phono3py's mesh samples poorly, gives 13% of the conductivity.", "The grains' walls are taken to scatter every phonon. The conductivity in grains includes 0.65 W/(m K) of tunnelling, which was calculated again with the walls' scattering added to the modes' widths.", "Tunnelling isn't calculated again for the mean values without four-phonon scattering and with one isotope of each element, but is held at 0.64 W/(m K).", "By the fitted force constants, the lowest optical mode at Γ is 187 cm⁻¹, with 97% of its kinetic energy on Al; and the lowest mode of the waves that double the cell, at X, is 97 cm⁻¹, with 88% of its kinetic energy on Al and 12% on H. A mode can be low because its atoms are heavy, so these shares needn't show which atom is held most loosely.", "A separate calculation of its harmonic spectrum, by frozen waves, found no imaginary mode at its own wavevectors.", "The remaining notes are on the crystal's structure and ground state.", "The crystal lies 10 meV per atom above another structure of this formula, one from the Materials Project in space group R-3c."]}, "run_times": {"this_property": ["Drawing of randomly displaced supercells: 1 s on 4 vCPUs (AMD EPYC).", "r²SCAN single point, 44 runs: from 4 s (48 atoms, 12 k-points) to 16 s (80 atoms, 2×2×2 k-mesh) on 16 vCPUs, summing to 5.3 min.", "r²SCAN DFPT permittivity and Born charges with their ground state (16 atoms, 4×4×4 k-mesh, further k-points of its own for the field's response): 4 s on 16 vCPUs (Intel Xeon).", "phono3py and FourPhonon, phonon Boltzmann transport with three-phonon scattering and randomly sampled four-phonon processes, after a fit of force constants to given forces (16 atoms, 343 three-phonon q-points): 49 s on 16 vCPUs (AMD EPYC).", "Together these used 1.7 vCPU-hours."]}}